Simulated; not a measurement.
{"formula": "Sc3VO7", "space_group": "C222_1", "property": "quasiparticle band gap", "method": {"name": "G₀W₀ from r²SCAN with the DFT code's correction for the incomplete basis, without phonons or spin–orbit coupling", "program": "The DFT code, with the basis correction from", "known_error": "In our tests on 28 compounds of Ti, V or Cr, G₀W₀ from r²SCAN with the basis correction and the self-energy's diagonal alone missed 9 measured band gaps by 0.3 eV on average (by 6% in the median) and by 0.9 at worst, and was too wide in 7 and too narrow in 2. It lay from 0.27 eV below to 2.61 eV above the 19 measured optical gaps, which excitons can lower, and differed from them by 32% in the median. Spin–orbit coupling was included in 24 of those tests."}, "notes": ["Excitons absorb light below this gap: by some tens of meV in a covalent semiconductor, by up to several tenths of an eV in an oxide, and by 1 to 4 eV where molecular ions or separate groups, such as NO₂⁻ or VO₄³⁻, hold them.", "Coordinates of k are in the reciprocal axes of the conventional cell."], "values": {"band_gap_eV": 2.86, "gap_type": "indirect", "valence_top_at": "zone-boundary point k = (0, 1, 0)", "conduction_bottom_at": "Γ", "least_direct_gap_eV": 2.97, "least_direct_gap_at": "Γ", "numerical_error_eV": 0.25, "quasiparticle_weight_at_valence_top": 0.73, "quasiparticle_weight_at_conduction_bottom": 0.71, "gap_between_the_same_states_in_r²SCAN_eV": 1.81, "gap_between_the_same_states_with_bare_exchange_eV": 13.9}, "structure": {"cell": {"a": 7.125, "b": 9.779, "c": 6.895}, "sites": [["Sc", "4a", 0.0582, 0, 0], ["Sc", "8c", 0.2294, 0.2712, 0.7621], ["V", "4a", 0.5133, 0, 0], ["O", "4b", 0, 0.1265, 0.25], ["O", "4b", 0, 0.5685, 0.25], ["O", "4b", 0, 0.8539, 0.25], ["O", "8c", 0.1711, 0.3713, 0.0558], ["O", "8c", 0.2049, 0.3735, 0.4761]], "relaxed_in": "r²SCAN", "starting_structure": "a guess, made by putting other elements into a known structure and scaling its cell"}, "ground_state": {"method": "r²SCAN", "program": "dft", "energy_above_hull_meV_per_atom": 70, "band_gap_eV": 1.81, "magnetic_order": "none"}, "notes_on_the_results": {"notes": ["On 32 k-points, with the screening and the empty bands cut off at 100 eV, G₀W₀'s gap is an unconverged 3.08 eV between the final edge states. Extrapolating the mesh, from 8 and 32 points, changes that by +0.01 eV. The DFT code's own correction for the incomplete basis, taken from two further runs on that finer mesh, one without it and one with it and with the program's own choice of bands and screening cutoff, changes it by −0.23 eV. The numerical error is about ±0.25 eV, mostly from the basis. The basis's share of that error isn't measured for this crystal, but is taken as 40% of the correction, and at least 0.25 eV.", "The compact d levels of V converge very slowly with the basis in GW, so where they form a band edge, the gap rests on the DFT code's correction for that basis, and may be off by a few tenths of an eV. Its accuracy isn't established for V, where the error may be larger.", "As is usual, this G₀W₀ takes only the self-energy's diagonal, and linearises the quasiparticle equation. The weights Z are from the runs without the basis correction.", "The DFT code gives the quasiparticle levels and their correction for the basis, and our own scripts extrapolate them in k-points and interpolate them onto a denser mesh of k-points."]}, "run_times": {"this_property": ["G₀W₀@r²SCAN quasiparticle energies with their ground state (22 atoms, 8 k-points, 633 bands, 100 eV screening cutoff): 37 s on 4 vCPUs (Intel Xeon).", "G₀W₀@r²SCAN quasiparticle energies with their ground state (22 atoms, 32 k-points, 633 bands, 100 eV screening cutoff): 36 s on 16 vCPUs (AMD EPYC).", "r²SCAN single point with band energies (22 atoms, 48 k-points, bands at 5 k-points): 12 s on 4 vCPUs (AMD EPYC).", "G₀W₀@r²SCAN quasiparticle energies without the basis correction, with their ground state (22 atoms, 32 k-points, 633 bands, 100 eV screening cutoff): 3.1 min on 4 vCPUs (Intel Xeon).", "G₀W₀@r²SCAN quasiparticle energies with the basis correction, with their ground state (22 atoms, 32 k-points, 424 bands, 100 eV screening cutoff): 4.1 min on 4 vCPUs (Intel Xeon).", "Together these used 42 vCPU-minutes."]}}